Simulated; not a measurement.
{"formula": "Ti3TeCl7", "space_group": "P3m1", "property": "orbital make-up of the electronic states", "method": {"name": "r²SCAN+U+rVV10 (U = 1.4 eV on Ti), with Löwdin's projections of the states", "program": "our DFT code", "known_error": "In our tests on eleven compounds of Cr to Ni, VASP's U, which acts on other orbitals than our DFT code's, gave the d states 1 to 9 points more of the valence edge, in one made the lowest empty state another band's, and moved the d states' centre up by up to 0.4 eV and the anion's p down by up to 0.6 in the five where those were compared, while another choice of orbitals often changes a share by 10 to 60% of itself."}, "notes": ["Our DFT code projects the states on free atoms' orbitals, made orthogonal by Löwdin's method, and our own script averages over energy, so counts and shares are approximate.", "A shell's centre is the mean energy of the middle 80% of its filled states, over all its element's atoms, and its marks are the means around their 10% and 90% points. Its count includes its share of the bonds, so a formally empty shell has one too.", "Energies are from the valence-band top, and states are counted down to −17 eV. A shell may have gaps between its marks, so its centre is a mean and needn't be a level. Weight in a distant band can pull a mark far out, and the centre too.", "The U lowers the filled states of the shell that it acts on and raises the empty ones, so these figures depend on its size.", "The shares of the highest filled and the lowest empty state are means over any states that are degenerate with them. Those within 0.3 eV can differ, since a flatter band nearby can outweigh that state.", "The rest of the states lies in shells that aren't named, such as most elements' outer s, or in no orbital, as between the atoms. Most metals' empty p shells aren't projected on, so their neighbours' counts and shares take in part of that weight.", "These states are calculated without spin–orbit coupling, which would split Te 5p.", "The remaining notes are on the crystal's structure and ground state.", "In our tests on five chlorides and bromides, the gap in r²SCAN with a U was up to 1.5 eV too narrow.", "r²SCAN+U+rVV10 can choose the wrong magnetic order, or give one to a crystal that really has none.", "A U can give moments to a compound with one d electron that really has none, as it does the metal SrVO₃, and VO₂, whose ions really pair."], "caution": "The crystal's structure or ground state is in some doubt; see the notes after the results.", "values": {"filled_shells": {"Ti 3d": {"electrons_per_atom": 2.5, "centre_eV": -2.41, "lower_mark_eV": null, "upper_mark_eV": -0.2}, "Te 5s": {"electrons_per_atom": 1.8, "centre_eV": -10.14, "lower_mark_eV": -10.2, "upper_mark_eV": -7.7}, "Te 5p": {"electrons_per_atom": 4.4, "centre_eV": -1.36, "lower_mark_eV": -3.8, "upper_mark_eV": -0.6}, "Cl 3p": {"electrons_per_atom": 5.4, "centre_eV": -3.78, "lower_mark_eV": -5.0, "upper_mark_eV": -2.3}}, "shares_within_0.3_eV_of_the_valence_band_top_percent": {"Ti 3d": 76, "Te 5p": 12, "Cl 3p": 10, "the rest": 2}, "shares_within_0.3_eV_of_the_conduction_band_bottom_percent": {"Ti 3d": 87, "Cl 3p": 8, "Te 5p": 2, "the rest": 3}, "shares_of_the_highest_filled_state_percent": {"Ti 3d": 69, "Cl 3p": 16, "Te 5p": 13, "the rest": 2}, "shares_of_the_lowest_empty_state_percent": {"Ti 3d": 89, "Cl 3p": 6, "Te 5p": 2, "the rest": 3}, "other_spins_edge_below_the_valence_band_top_eV": 0.79, "other_spins_edge_above_the_conduction_band_bottom_eV": 0.5, "top_and_bottom_have_opposite_spins": false}, "structure": {"cell": {"a": 7.227, "c": 6.249}, "sites": [["Ti", "3d", 0.1627, 0.8373, 0], ["Te", "1a", 0, 0, 0.2925], ["Cl", "1b", "1/3", "2/3", 0.7626], ["Cl", "3d", 0.4923, 0.5077, 0.2063], ["Cl", "3d", 0.8382, 0.1618, 0.7839]], "relaxed_in": "r²SCAN+U+rVV10 (U = 1.4 eV on Ti)", "starting_structure": "a calculated one, made by putting other elements into a structure from the Materials Project or the Crystallography Open Database and relaxing it with the learned potential PET-OMat"}, "ground_state": {"method": "r²SCAN+U+rVV10", "program": "our DFT code", "energy_above_hull_meV_per_atom": 30, "magnetic_order": "ferromagnetic"}, "notes_on_the_results": {"notes": ["Part of Ti 3d lies far down, among the s bands, which pull its lower mark down to −7.0 eV, so that isn't given as a value.", "The remaining notes are on the crystal's structure and ground state.", "The crystal's relaxation moved far from the starting structure.", "One compound that might be among its lowest competing phases, Ti₅Te₆ (structure by analogy, space group P-3m1, with 33 atoms in its primitive cell), went uncalculated, so the energy above the hull may be too low.", "The electrons with a U may settle in several states, and this is the lowest that a search found in this cell."]}, "run_times": {"this_property": ["Our DFT code, r²SCAN+U+rVV10 single point with density of states (11 atoms, 4×4×4 k-mesh, 9×9×9 k-mesh for the density of states, spin-polarised): 38 s on 16 vCPUs (AMD EPYC)."]}}